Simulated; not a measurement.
{"material": "amorphous SiO₂/largely crystalline HfO₂ with an oxide layer of 75% Sm and 25% Ta", "family": "dipole layers between amorphous silica and largely crystalline hafnia", "design": {"dopant": "Sm", "codopant": "Ta", "share": 25}, "added_cations_1e14_per_cm2": {"Sm": 5.44, "Ta": 1.81}, "method": "Learned potentials made this structure. NEP89 quenched the two films, and PET-MAD relaxed them, and then, with every mass set to 25 u, melted the middle of the stack at 5000 K, held it at 3200 K for 4.5 ps, cooled it to 1400 K in 9 ps and then to 100 K, and relaxed it. r²SCAN in our DFT code at 500 eV (PAW, Γ point, dipole correction) then relaxed it for up to 12 steps, towards 0.12 eV/Å. Atoms tagged 0 stayed where the potentials put them, and those tagged 2 moved as one body. The undoped stacks' and crystalline oxides' values were calculated beforehand in our DFT code, with the same PAW files. A threshold shift is the vacuum step of a blank, which is the same stack with a layer of HfO₂, less this stack's. The learned potential is poor for open 4f shells, so it melted Y in place of Sm, and only the DFT relaxation tells the two apart. There Sm is trivalent, with its 4f electrons held in the core, so their levels are left out of the gap.", "check_against_measurements": "This method missed its check: for six elements, differences between mean shifts were 0.32 V off, where 0.25 was allowed and predicting no change gives 0.44. That supports a large change's direction, and not its size. The other quantities are unchecked. No measured shift was compared for Sm.", "limits": "There is no silicon channel, gate metal or fixed charge, and the layer was put at the interface by hand. The potentials have no explicit long-range electrostatics. PET-MAD's energies favour large dipoles more than r²SCAN's do, so it probably exaggerates differences between layers. The slab's free faces can set its gap. The melt's height is fixed by an assumed volume for each oxide, which the added thickness mostly repeats.", "note": "This is one small glass. Its step scatters from glass to glass by 0.6 to 1.2 V, depending on the layer, so only the mean of many is a prediction. A state's shares are as our DFT code divides it among the atoms, and another division would give other shares.", "caution": "Some of these results are doubtful; see the notes after them.", "zero_of_the_shifts": "The blank only adds HfO₂ to HfO₂, which should shift nothing, yet its vacuum step lies 0.26 ± 0.05 V from that of the stack with no layer, for an unknown cause. So the zero of these shifts is unsure by about that much, and those from the blank were mostly more negative than the measured ones.", "threshold_shift_of_all_cells_V": {"mean": -0.351, "standard_error": 0.07, "cells": 128, "mean_from_the_stack_with_no_layer": -0.087}, "r2SCAN": {"vacuum_step_hafnia_less_silica_eV": -0.131, "slab_gap_eV": 3.932, "highest_filled_state_shares": {"O": 0.95, "Si": 0.0, "Hf": 0.05, "Ta": 0.0, "Sm": 0.0}, "lowest_empty_state_shares": {"O": 0.64, "Si": 0.13, "Hf": 0.02, "Ta": 0.01, "Sm": 0.19}, "threshold_shift_V": -1.291, "largest_force_left_eV_per_angstrom": 0.115, "dopants": {"Sm": {"effective_coordination_number": 5.55, "oxygen_bond_angstrom": 2.329, "share_of_its_oxygens_on_Si": 0.54, "share_of_its_oxygens_on_Hf": 0.39}, "Ta": {"effective_coordination_number": 5.08, "oxygen_bond_angstrom": 1.936, "share_of_its_oxygens_on_Si": 0.09, "share_of_its_oxygens_on_Hf": 0.73}}, "Si_O_Si_bridges": 42, "oxygens_on_one_Si": 12, "O_O_bonds": 0}, "structure_from_the_learned_potentials": {"cell_angstrom": [10.5, 10.5, 30.0], "elements": "O O Si O O O O O O Si Si O Si Si Si O O O Si O O O Si O O O Si Si O O Si O O O Si O Si O O Si O O O O O Si O Si O Si Si O O Si Si Si O O O O O Si O O O O Si Si O O O O Hf Hf O Hf O O Hf O Hf O O Hf Hf O Hf O Hf O O O O O O Hf O O O O O Hf O Hf O O Hf Hf O O Hf O O O O O O O O O Hf O O O O Hf O O Hf Hf Hf O O Hf O Hf Hf O O O O O Hf O O O Ta O O Sm O O Sm O Sm Sm Sm O O O O Sm O Ta O O", "tags": "1000010001111101010001000001111010010001110111011001110010010001001010101112121211112221212222111111221111212121222121221211221211112222222211221111111111111111111111", "positions_angstrom": [[5.328, 4.408, 10.451], [2.27, 1.735, 8.654], [4.449, 5.534, 6.457], [8.019, 7.15, 5.464], [8.524, 3.012, 6.689], [0.62, 7.661, 10.846], [5.318, 6.712, 5.716], [0.569, 9.319, 8.904], [6.514, 10.289, 7.954], [2.789, 0.689, 9.831], [0.981, 1.552, 11.849], [5.79, 8.6, 9.973], [9.889, 8.979, 15.332], [2.211, 10.489, 15.015], [6.81, 8.898, 8.772], [7.856, 1.99, 13.58], [5.598, 1.404, 6.091], [8.332, 9.056, 9.405], [6.651, 0.181, 6.356], [6.735, 7.722, 7.662], [9.37, 0.597, 8.108], [2.774, 10.192, 13.401], [8.494, 4.187, 7.801], [1.124, 5.967, 8.58], [9.398, 8.479, 7.155], [2.342, 7.92, 7.433], [1.857, 1.486, 7.066], [9.781, 3.746, 10.436], [3.97, 0.857, 10.974], [1.913, 6.869, 13.198], [7.987, 3.451, 12.884], [7.057, 4.287, 8.502], [4.164, 5.317, 12.644], [2.818, 5.676, 6.363], [5.484, 4.293, 8.846], [8.97, 10.295, 15.043], [4.62, 2.615, 6.589], [8.17, 0.663, 5.92], [8.886, 5.684, 7.385], [5.568, 8.132, 11.52], [0.045, 0.761, 12.856], [6.235, 6.629, 11.67], [1.88, 10.378, 6.835], [3.949, 7.833, 11.788], [0.421, 2.733, 10.956], [0.989, 6.241, 10.196], [4.791, 5.529, 8.052], [3.097, 6.471, 12.152], [6.16, 9.236, 12.508], [1.972, 9.331, 8.068], [1.638, 6.504, 7.113], [8.456, 3.424, 11.305], [2.399, 2.112, 12.549], [5.618, 5.142, 11.882], [9.27, 1.555, 6.785], [6.573, 7.714, 6.042], [2.438, 5.814, 10.815], [0.367, 1.914, 6.508], [4.869, 4.063, 5.857], [4.739, 1.397, 13.587], [4.868, 2.918, 8.191], [9.285, 6.987, 6.503], [3.149, 9.836, 9.06], [6.583, 4.264, 12.829], [9.59, 3.572, 8.829], [6.321, 9.27, 5.57], [3.605, 0.93, 12.575], [9.541, 9.507, 8.411], [1.52, 0.372, 10.846], [3.066, 2.214, 6.269], [10.323, 5.233, 10.768], [0.346, 6.641, 6.111], [4.973, 4.494, 20.42], [8.316, 4.621, 20.442], [1.479, 4.276, 14.957], [3.081, 0.802, 22.999], [6.63, 3.267, 20.539], [8.331, 9.894, 22.52], [6.602, 1.786, 19.093], [6.58, 7.489, 24.533], [3.024, 1.932, 19.14], [3.387, 10.351, 16.104], [1.111, 5.722, 18.713], [8.228, 9.687, 20.448], [10.08, 6.05, 23.01], [3.077, 4.676, 24.484], [8.334, 3.385, 24.106], [8.338, 3.14, 18.754], [4.832, 8.637, 24.104], [10.194, 5.631, 16.445], [1.332, 7.166, 22.718], [4.829, 1.92, 22.713], [4.831, 7.168, 22.715], [3.079, 9.926, 24.467], [8.696, 5.765, 18.703], [10.221, 7.273, 18.404], [9.967, 2.969, 16.713], [3.158, 8.59, 20.531], [6.508, 0.626, 20.818], [6.665, 4.438, 16.907], [10.079, 7.488, 24.533], [3.081, 6.049, 23.01], [10.148, 0.495, 20.853], [10.068, 1.829, 19.256], [4.94, 5.619, 18.742], [6.625, 5.729, 20.936], [6.58, 6.052, 23.007], [1.396, 9.679, 20.27], [10.085, 2.235, 24.526], [9.747, 8.5, 19.932], [8.331, 8.64, 24.105], [3.111, 3.322, 20.517], [8.336, 4.644, 22.527], [1.335, 1.92, 22.708], [1.326, 9.891, 22.52], [4.728, 8.681, 18.261], [6.583, 9.932, 24.476], [2.978, 0.609, 20.811], [4.836, 9.892, 22.521], [10.086, 4.678, 24.484], [1.267, 4.551, 20.448], [3.081, 2.232, 24.533], [4.677, 0.602, 18.918], [10.102, 5.767, 20.932], [4.826, 4.642, 22.527], [4.83, 3.385, 24.108], [10.048, 3.247, 20.647], [6.581, 4.678, 24.478], [4.864, 9.623, 20.367], [8.569, 4.439, 17.202], [1.39, 4.369, 17.036], [3.035, 5.797, 20.812], [8.329, 7.168, 22.716], [10.083, 0.8, 23.0], [6.581, 2.238, 24.529], [1.331, 8.635, 24.104], [6.581, 0.803, 23.001], [3.083, 7.486, 24.536], [10.08, 9.93, 24.475], [8.332, 1.919, 22.713], [1.415, 8.364, 18.649], [1.31, 0.68, 18.861], [1.334, 3.384, 24.106], [1.331, 4.64, 22.525], [3.062, 5.578, 17.057], [9.852, 7.931, 14.05], [5.066, 10.039, 16.992], [6.286, 0.994, 17.083], [3.134, 3.012, 16.956], [3.25, 3.101, 14.611], [9.682, 8.325, 16.775], [1.607, 1.46, 15.1], [6.745, 0.066, 14.047], [5.938, 9.27, 15.589], [0.107, 5.763, 14.243], [0.879, 8.85, 12.556], [9.877, 1.869, 14.793], [1.023, 9.394, 15.108], [4.73, 4.36, 15.302], [8.367, 0.602, 18.974], [9.187, 4.113, 13.795], [3.193, 7.037, 18.892], [4.93, 3.084, 18.687], [4.686, 4.411, 17.151], [6.598, 8.635, 20.269], [1.244, 3.185, 18.768]]}, "structure_after_r2SCAN": {"cell_angstrom": [10.5, 10.5, 30.0], "elements": "O O Si O O O O O O Si Si O Si Si Si O O O Si O O O Si O O O Si Si O O Si O O O Si O Si O O Si O O O O O Si O Si O Si Si O O Si Si Si O O O O O Si O O O O Si Si O O O O Hf Hf O Hf O O Hf O Hf O O Hf Hf O Hf O Hf O O O O O O Hf O O O O O Hf O Hf O O Hf Hf O O Hf O O O O O O O O O Hf O O O O Hf O O Hf Hf Hf O O Hf O Hf Hf O O O O O Hf O O O Ta O O Sm O O Sm O Sm Sm Sm O O O O Sm O Ta O O", "tags": "1000010001111101010001000001111010010001110111011001110010010001001010101112121211112221212222111111221111212121222121221211221211112222222211221111111111111111111111", "positions_angstrom": [[5.284, 4.389, 10.431], [2.27, 1.735, 8.654], [4.449, 5.534, 6.457], [8.019, 7.15, 5.464], [8.524, 3.012, 6.689], [0.583, 7.71, 10.832], [5.318, 6.712, 5.716], [0.569, 9.319, 8.904], [6.514, 10.289, 7.954], [2.832, 0.712, 9.814], [1.074, 1.716, 11.815], [5.769, 8.614, 9.933], [10.016, 9.253, 15.367], [2.319, 10.761, 14.951], [6.81, 8.898, 8.772], [7.924, 2.081, 13.496], [5.598, 1.404, 6.091], [8.33, 9.055, 9.398], [6.651, 0.181, 6.356], [6.735, 7.722, 7.662], [9.37, 0.597, 8.108], [2.885, 10.409, 13.352], [8.494, 4.187, 7.801], [1.124, 5.967, 8.58], [9.398, 8.479, 7.155], [2.342, 7.92, 7.433], [1.857, 1.486, 7.066], [9.768, 3.808, 10.42], [4.04, 0.911, 10.898], [1.99, 7.05, 13.16], [7.959, 3.517, 12.804], [7.057, 4.287, 8.502], [4.12, 5.346, 12.566], [2.818, 5.676, 6.363], [5.484, 4.293, 8.846], [9.124, 10.582, 15.085], [4.62, 2.615, 6.589], [8.17, 0.663, 5.92], [8.886, 5.684, 7.385], [5.569, 8.124, 11.468], [0.138, 0.977, 12.845], [6.229, 6.618, 11.587], [1.88, 10.378, 6.835], [3.951, 7.854, 11.66], [0.482, 2.889, 10.93], [0.937, 6.294, 10.186], [4.791, 5.529, 8.052], [3.083, 6.541, 12.097], [6.175, 9.184, 12.47], [1.972, 9.331, 8.068], [1.638, 6.504, 7.113], [8.423, 3.465, 11.229], [2.523, 2.285, 12.403], [5.583, 5.158, 11.835], [9.27, 1.555, 6.785], [6.573, 7.714, 6.042], [2.354, 5.82, 10.833], [0.367, 1.914, 6.508], [4.869, 4.063, 5.857], [4.891, 1.593, 13.446], [4.868, 2.918, 8.191], [9.285, 6.987, 6.503], [3.149, 9.836, 9.06], [6.52, 4.264, 12.776], [9.59, 3.572, 8.829], [6.321, 9.27, 5.57], [3.724, 1.105, 12.502], [9.541, 9.507, 8.411], [1.554, 0.478, 10.83], [3.066, 2.214, 6.269], [10.224, 5.328, 10.736], [0.346, 6.641, 6.111], [4.995, 5.274, 20.226], [8.288, 5.36, 20.25], [1.458, 4.507, 14.757], [3.114, 1.655, 22.795], [6.629, 4.047, 20.375], [8.364, 10.747, 22.316], [6.641, 2.531, 18.896], [6.613, 8.342, 24.33], [3.08, 2.646, 18.993], [3.542, 10.666, 15.979], [1.135, 6.397, 18.48], [8.28, 10.532, 20.284], [10.114, 6.903, 22.806], [3.11, 5.528, 24.28], [8.368, 4.238, 23.903], [8.305, 3.847, 18.647], [4.866, 9.49, 23.9], [10.199, 5.936, 16.098], [1.366, 8.019, 22.514], [4.863, 2.773, 22.509], [4.865, 8.021, 22.512], [3.112, 10.779, 24.263], [8.674, 6.407, 18.469], [10.215, 7.893, 18.674], [9.992, 3.38, 16.82], [3.181, 9.401, 20.355], [6.555, 1.439, 20.62], [6.706, 4.988, 16.704], [10.113, 8.341, 24.329], [3.114, 6.902, 22.806], [10.167, 1.364, 20.657], [10.112, 2.614, 18.99], [4.981, 6.296, 18.469], [6.644, 6.528, 20.714], [6.613, 6.905, 22.803], [1.397, 10.459, 20.116], [10.118, 3.088, 24.323], [9.852, 9.344, 20.015], [8.364, 9.492, 23.901], [3.156, 4.107, 20.342], [8.369, 5.497, 22.323], [1.368, 2.772, 22.504], [1.36, 10.744, 22.316], [4.898, 9.351, 18.247], [6.616, 10.784, 24.272], [3.026, 1.423, 20.647], [4.87, 10.745, 22.317], [10.119, 5.531, 24.28], [1.342, 5.291, 20.244], [3.114, 3.085, 24.33], [4.711, 1.282, 18.73], [10.155, 6.678, 20.63], [4.86, 5.495, 22.324], [4.864, 4.238, 23.904], [10.101, 4.101, 20.375], [6.615, 5.531, 24.274], [4.919, 10.368, 20.23], [8.59, 5.029, 17.039], [1.444, 4.962, 16.815], [3.086, 6.595, 20.595], [8.363, 8.022, 22.512], [10.116, 1.653, 22.796], [6.614, 3.091, 24.326], [1.364, 9.488, 23.901], [6.614, 1.656, 22.798], [3.117, 8.339, 24.332], [10.114, 10.782, 24.271], [8.366, 2.772, 22.51], [1.357, 9.078, 18.586], [1.358, 1.403, 18.662], [1.367, 4.237, 23.902], [1.364, 5.493, 22.321], [3.055, 6.175, 16.778], [9.898, 8.271, 14.03], [5.204, 10.646, 16.93], [6.311, 1.687, 16.899], [3.225, 3.602, 16.778], [3.41, 3.469, 14.444], [9.764, 8.615, 16.801], [1.738, 1.736, 15.015], [6.936, 0.124, 13.941], [6.178, 9.662, 15.737], [0.022, 5.997, 13.918], [0.967, 9.093, 12.513], [9.981, 2.216, 14.848], [1.162, 9.636, 15.104], [4.776, 4.977, 15.106], [8.413, 1.338, 18.727], [9.112, 4.258, 13.682], [3.216, 7.798, 18.64], [4.953, 3.779, 18.539], [4.714, 5.045, 16.952], [6.688, 9.428, 20.184], [1.371, 3.899, 18.594]]}, "notes_on_the_results": {"known_limit": "Where our DFT code holds a lanthanide's 4f shell in the core, it uses pslibrary's PAW files with an added f projector. That projector was set by agreement with VASP, so a repeat in VASP isn't wholly independent. "}, "run_times": ["melt and quench of 2 cells with the learned potential PET-MAD, 64 runs (166 atoms): 3,091 to 5,809 s each on 4 vCPUs (AMD EPYC, Intel Xeon).", "r²SCAN relaxation in our DFT code, 128 runs (166 atoms): 147 to 1,119 s each on 16 vCPUs (AMD EPYC, Intel Xeon).", "HSE06 single point in our DFT code, 4 runs (166 atoms): 480 to 665 s each on 16 vCPUs (AMD EPYC)."]}